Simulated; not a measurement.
{"formula": "CaPd2Ga2", "space_group": "P4/nmm", "property": "optical response and colour of a metal", "method": {"name": "r²SCAN", "program": "dft", "known_error": "In our tests on 21 metals, its reflectance near 633 nm missed the measured one by 4 percentage points in the median, but by 19 to 28 in copper, TiN and AuAl₂, and in an earlier test by 38 in VN."}, "notes": ["The spectrum is that of independent particles, without local fields or spin–orbit coupling. The free electrons' damping isn't calculated, but taken as 0.1 eV. The transitions between bands are smeared by 0.1 eV, and their lifetimes, which would smooth peaks and dips, are left out.", "A reflectance is a flat surface's at normal incidence, and the colour is that of its mirror reflection in daylight. They and ε are means over polarisations. The film is free-standing and has that mean ε, and the sunlight is AM1.5G. The sphere is far smaller than the wavelength, and a value for a range is a mean over photon energy.", "The lowest plasmon is taken as the first energy at which ε₁ rises through zero with an ε₂ under 2, or under 5 if that zero is sharp. The strongest peak of energy loss can lie far higher. Over 8 eV ε₁ often grazes zero, so the plasmon can be many eV wide, and another zero could have counted. Its energy hasn't been tested against measurement."], "values": {"unscreened_plasma_energy_of_free_electrons_eV": 4.8, "least_unscreened_plasma_energy_over_polarisations_eV": 4.35, "polarisation_of_plasmon_and_onset": "across c", "lowest_plasmon_eV": 11.16, "interband_onset_eV": null, "reflectance_percent": {"450 nm": 59, "550 nm": 73, "633 nm": 76, "650 nm": 75}, "permittivity_at_633_nm": {"ε1": -16, "ε2": 12}, "interband_ε2": {"0.5 eV": 107, "0.75 eV": 57, "1 eV": 38, "1.25 eV": 28, "1.5 eV": 22, "2 eV": 11, "3 eV": 5.0, "5 eV": 5.7}, "plasmonic_quality_−ε1/ε2_at_633_nm": 1.3, "colour_CIELAB": {"L*": 88, "a*": -2, "b*": 11, "C*": 12}, "sunlight_absorbed_by_an_opaque_piece_percent": 27, "daylight_through_a_10_nm_film_percent": 38, "width_of_hyperbolic_range_eV": 0.0, "absorption_of_a_small_sphere_in_water_um2_per_um3": {"400 to 700 nm": 32, "700 to 1350 nm": 3.7}, "mean_interband_ε2_from_800_to_2500_nm": 45}, "structure": {"origin_choice": 2, "cell": {"a": 4.156, "c": 10.802}, "sites": [["Ca", "2c", 0.25, 0.25, 0.2533], ["Pd", "2a", 0.75, 0.25, 0], ["Pd", "2c", 0.25, 0.25, 0.6373], ["Ga", "2b", 0.75, 0.25, 0.5], ["Ga", "2c", 0.25, 0.25, 0.8688]], "relaxed_in": "r²SCAN", "starting_structure": "a calculated one from the Alexandria database"}, "ground_state": {"method": "r²SCAN", "program": "dft", "energy_above_hull_meV_per_atom": 12, "magnetic_order": "none"}, "notes_on_the_results": {"notes": ["The free electrons' plasma energy is 4.80 eV (5.0 across c and 4.4 along c). The plasmon is given for light polarised across c, where the crystal conducts best. That polarisation's ε₁ first rises through zero at 4.36 eV, but with an ε₂ of 4.6 that is too damped to count as a plasmon. With such a loss a zero counts only if its width is under a fifth of its energy, and this one's width is 4.09 eV. The lowest zero that is sharp, or has little loss, is the plasmon at 11.16 eV.", "Up to 8 eV, the mean ε₂ of the transitions between bands has a local peak of 6.0 at 4.7 eV. For light polarised across c, the ε₂ of the transitions between bands is already over 1 at 0.3 eV, the lowest energy that is looked at, so no onset is given. A clear window, in which it stays under 1 just above the plasmon, is looked for only where the plasmon lies under 5 eV.", "At 633 nm, depending on the polarisation, it reflects 73% across c and 81% along c, a contrast of 8 points.", "Between 0.5 and 5 eV, a small sphere of it in water absorbs with its most prominent peak at 2.86 eV, where its cross-section for each volume is 67 μm² per μm³ and ε is −3.3 + 2.9i for the polarisation that absorbs most. The sphere's plasmon needs ε₁ near −3.5 and a small ε₂.", "From 5.97 eV to 7.32 eV, ε₁ is negative for one polarisation and positive for another, and that is the widest of several such stretches. But to count as hyperbolic it has to be larger in size than ε₂ in both, and no such range is 0.05 eV wide. Within that stretch it comes nearest at 6.80 eV, where ε is 0.31 + 3.7i across c and −0.44 + 2.8i along c."]}, "run_times": {"this_property": ["r²SCAN single point with independent-particle optics (10 atoms, 324 k-points, 162-point k-mesh for the optics, 161 bands, k·p interpolation between the k-points): 96 s on 4 vCPUs (AMD EPYC)."]}}